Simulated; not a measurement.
{"formula": "Ta2NiTeSe4", "space_group": "Cmcm", "property": "band gap", "method": {"name": "HSE06, without phonons or spin–orbit coupling, but for the values that name the coupling", "program": "dft", "known_error": "In our tests HSE06 closed several narrow gaps, of up to 0.3 eV, and an optical one of 0.75 eV. A zero can also be false where the real crystal has a lower symmetry."}, "notes": ["The calculation keeps the crystal's symmetry, so it could miss a gap that needs orbitals or charges to order, or atoms to pair."], "values": {"band_gap_eV": 0.0, "band_gap_with_spin_orbit_eV": 0.0}, "structure": {"cell": {"a": 3.51, "b": 13.239, "c": 15.896}, "sites": [["Ni", "4c", 0, 0.2106, 0.25], ["Ta", "8f", 0, 0.2731, 0.607], ["Te", "4c", 0, 0.8465, 0.25], ["Se", "8f", 0, 0.0935, 0.141], ["Se", "8f", 0, 0.3548, 0.0456]], "relaxed_in": "r²SCAN+rVV10", "starting_structure": "a calculated one, made by putting other elements into a structure from the Materials Project or the Crystallography Open Database and relaxing it with the learned potential PET-OMat"}, "ground_state": {"method": "r²SCAN+rVV10", "program": "dft", "energy_above_hull_meV_per_atom": 19, "band_gap_eV": 0.0, "band_gap_with_spin_orbit_eV": 0.0, "magnetic_order": "none"}, "notes_on_the_results": {"notes": ["The valence and conduction bands overlap, by at least 0.12 eV.", "When HSE06 is made self-consistent with spin–orbit coupling, any gap is still under 0.05 eV."]}, "run_times": {"this_property": ["HSE06 single point with band energies (16 atoms, 40 k-points, bands at 8 k-points): 70 s on 16 vCPUs (AMD EPYC).", "HSE06 single point (16 atoms, 40 k-points): 42 s on 16 vCPUs (Intel Xeon).", "HSE06+SOC single point with band energies (16 atoms, 40 k-points, bands at 3 k-points): 6.8 min on 16 vCPUs (AMD EPYC).", "Together these used 2.3 vCPU-hours."]}}